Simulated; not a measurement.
{"formula": "ScTeSe4", "space_group": "C2/m", "property": "relaxed structure and formation energy", "method": {"name": "r²SCAN+rVV10", "program": "dft", "known_error": "On layered crystals in our tests, it missed measured formation enthalpies by 0.08 eV per atom and volumes by 1.9% on average. Its competing phases and elements may have used any of our builds. Put on one zero, their energies agreed within 0.13 meV per atom in nine of ten, but about one magnetic run in fifty ended in another state."}, "notes": ["The values with spin–orbit coupling rest on a further run, with no atom moved. All the others leave it out.", "The hull is built from a list of measured and predicted phases of these elements, in the same method. Most of those were relaxed by a learned potential and then loosely by DFT, which in a few left the potential's cell as it was.", "In our tests the cohesive energies of 22 transition metals missed by 0.4 eV per atom on average, and a compound carries its elements' errors in proportion.", "The states at the Fermi level are averaged over about 0.1 eV.", "A label such as Se1 counts that element's sites, in the structure's order.", "The formation energy is relative to hcp Sc (ferromagnetic in r²SCAN+rVV10, unlike the real metal; the moments lower that metal by about 40 meV per Sc atom), trigonal Te and trigonal Se.", "Our list of phases has no other structure of this formula, so none was compared."], "values": {"formation_energy_eV_per_atom": -0.721, "energy_above_hull_meV_per_atom": 109, "cohesive_energy_eV_per_atom": 3.64, "band_gap_eV": 0.0, "states_at_fermi_level_per_eV_per_atom": 0.45, "unenhanced_sommerfeld_coefficient_mJ_per_K2_per_mol_of_atoms": 1.06, "density_g_per_cm3": 5.23, "volume_Å3_per_atom": 25.83, "magnetic_order": "none", "formation_energy_with_spin_orbit_eV_per_atom": -0.717, "band_gap_with_spin_orbit_eV": 0.0, "states_at_fermi_level_with_spin_orbit_per_eV_per_atom": 0.45, "dimensions_of_bonding": 2, "is_polar": false, "nearest_neighbours_Å": {"Sc–Se": 2.69, "Te–Se": 2.74}, "neighbours": {"Sc": "6 Se (4 at 2.69 and 2 at 2.73 Å) [ScSe₆ octahedron]", "Te": "6 Se (2 at 2.74 and 4 at 2.77 Å) [TeSe₆ octahedron]", "Se1": "1 Sc at 2.73 Å and 2 Te at 2.77 Å", "Se2": "2 Sc at 2.69 Å and 1 Te at 2.74 Å"}, "shortest_distances_of_other_pairs_Å": {"Sc–Sc": 3.82}, "lowest_mixture_of_other_formulas": [{"formula": "TeSe2", "space_group": "C2", "share_of_atoms": 0.5, "formation_energy_eV_per_atom": -0.014, "structure_is_from": "the Materials Project"}, {"formula": "Sc2Se3", "space_group": "Fddd", "share_of_atoms": 0.417, "formation_energy_eV_per_atom": -1.976, "structure_is_from": "the Materials Project"}, {"formula": "Se", "share_of_atoms": 0.083}], "energy_above_that_mixture_meV_per_atom": 109}, "structure": {"cell": {"a": 12.078, "b": 3.825, "c": 6.755, "beta": 96.62}, "sites": [["Sc", "2a", 0, 0, 0], ["Te", "2d", 0, 0.5, 0.5], ["Se", "4i", 0.135, 0, 0.3532], ["Se", "4i", 0.3728, 0, 0.1378]], "relaxed_in": "r²SCAN+rVV10", "before_relaxation": {"source": "a calculated one from the Alexandria database", "space_group": "C2/m", "cell": {"a": 12.257, "b": 3.899, "c": 6.845, "beta": 92.16}, "sites": [["Sc", "2a", 0, 0, 0], ["Te", "2d", 0, 0.5, 0.5], ["Se", "4i", 0.1334, 0, 0.3332], ["Se", "4i", 0.3766, 0, 0.152]]}}, "notes_on_the_results": {"notes": ["DFT reaches this structure both by itself and after a learned potential has taken the relaxation's first steps. No distortion of lower symmetry was looked for, except any that an order of spins or orbitals brings, so the crystal may be unstable against one.", "Through its 6 Se, Sc shares edges with 2 Sc and 4 Te. Through its 6 Se, Te shares edges with 4 Sc and 2 Te.", "The strongest bonds, judged by their lengths, form layers, and the shortest contact between those is Se–Se at 3.37 Å.", "No lower state came from starting with parallel spins."]}, "run_times": {"relaxation_and_ground_state": ["The learned potential PET-MAD, first guess at the structure, which DFT may not use (6 atoms): 11 s on 4 vCPUs (Intel Xeon).", "r²SCAN+rVV10 single point, 3 runs (6 atoms): from 12 s (60 k-points, spin-polarised) to 18 s (216 k-points, light settings) on 4 vCPUs (AMD EPYC), summing to 43 s.", "r²SCAN+rVV10 single point, 2 runs (6 atoms, 216 k-points, spin-polarised, light settings): 8 to 13 s each on 16 vCPUs (AMD EPYC).", "r²SCAN+rVV10 relaxation, 4 runs (6 atoms): from 10 s (96 k-points, 5 steps) to 26 s (640 k-points, 6 steps) on 16 vCPUs (AMD EPYC), summing to 67 s.", "r²SCAN+rVV10 relaxation (6 atoms, 96 k-points, 5 steps): 21 s on 4 vCPUs (AMD EPYC).", "r²SCAN+rVV10 single point with band energies (6 atoms, 300 k-points, bands at 424 k-points): 15 s on 16 vCPUs (AMD EPYC).", "r²SCAN+rVV10 single point with density of states (6 atoms, 128 k-points, 1,024-point k-mesh for the density of states): 8 s on 16 vCPUs (AMD EPYC).", "r²SCAN+rVV10+SOC single point with density of states (6 atoms, 128 k-points, 1,024-point k-mesh for the density of states): 21 s on 16 vCPUs (AMD EPYC).", "Together these used 40 vCPU-minutes."]}}